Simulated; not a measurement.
{"formula": "HgCdS2", "space_group": "Pna2_1", "property": "self-trapping of a carrier as a small polaron", "of": {"carrier": "hole"}, "method": {"name": "r²SCAN+rVV10 supercell at one k-point, searched from several distortions in PBEsol, with the carrier's self-interaction avoided by taking its energy from an orbital of the distorted, neutral cell and its forces from a run with a twentieth of it", "program": "VASP 6.6.1, with our DFT code for the permittivities", "known_error": "In 34 cases in oxides and halides, of which only three were free holes, it agreed with measurement on whether a carrier traps itself."}, "notes": ["The values leave out spin–orbit coupling.", "The remaining notes are on the crystal's structure and ground state.", "Without spin–orbit coupling, a narrow gap in r²SCAN+rVV10 of a compound of Sb, Te, Hg or Tl can be too wide as well as too narrow."], "caution": "Some of these results are doubtful; see the notes after them.", "values": {"trapping_energy_eV": 0.0}, "structure": {"cell": {"a": 7.2, "b": 8.304, "c": 6.777}, "sites": [["Hg", "4a", 0.0834, 0.1245, 0], ["Cd", "4a", 0.0838, 0.6245, 0.0002], ["S", "4a", 0.0821, 0.6237, 0.6261], ["S", "4a", 0.0844, 0.1269, 0.6224]], "relaxed_in": "r²SCAN+rVV10", "starting_structure": "a calculated one from the Alexandria database"}, "ground_state": {"method": "r²SCAN+rVV10", "program": "our DFT code", "energy_above_hull_meV_per_atom": 25, "magnetic_order": "none"}, "notes_on_the_results": {"notes": ["The supercell has 48 atoms, and its images lie 9.9 Å apart. In that cell, at one mean-value k-point, away from Γ, VASP relaxed two starting distortions with PBEsol, in which none bound the hole, and then the likeliest of them with r²SCAN+rVV10. In r²SCAN+rVV10, at that k-point, the undistorted cell's highest filled orbital is 73% on S, 18% on Hg and 9% on Cd, counting only what lies within spheres about the atoms.", "No self-trapped hole was found. From the likeliest starting structure it spread too far to count as localised in both functionals, even when the forces that it exerts on the atoms were artificially increased. So the trapping energy is given as 0. A large polaron, wider than the cell, isn't ruled out.", "A starting distortion around a single atom was calculated for S, and for no other element. The valence-band top is mixed with Hg's 5d levels, which r²SCAN+rVV10 puts too high. That favours a free hole, so a hole that would trap itself may have been missed."]}, "run_times": {"this_property": ["Our DFT code, r²SCAN single point, 2 runs (16 atoms): 27 s (36 k-points) and 38 s (96 k-points) on 4 vCPUs (AMD EPYC).", "Our DFT code, r²SCAN single point with band energies (16 atoms, 72 k-points, bands at 93 k-points): 34 s on 16 vCPUs (AMD EPYC).", "Our DFT code, r²SCAN single point with band energies (16 atoms, 72 k-points, bands at 4 k-points): 43 s on 4 vCPUs (AMD EPYC).", "Our DFT code, r²SCAN DFPT Γ-point phonons, permittivity and Born charges with their ground state (16 atoms, 96 k-points, further k-points of its own for the field's response): 5.4 min on 16 vCPUs (AMD EPYC).", "pydefect, finite-size charge corrections: 2 s on 4 vCPUs (AMD EPYC)."]}}